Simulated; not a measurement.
{"material": "amorphous SiO₂/largely crystalline HfO₂ with an oxide layer of 75% Ag and 25% Ti", "family": "dipole layers between amorphous silica and largely crystalline hafnia", "design": {"dopant": "Ag", "codopant": "Ti", "share": 25}, "added_cations_1e14_per_cm2": {"Ag": 5.44, "Ti": 1.81}, "method": "Learned potentials made this structure. NEP89 quenched the two films, and PET-MAD relaxed them, and then, with every mass set to 25 u, melted the middle of the stack at 5000 K, held it at 3200 K for 4.5 ps, cooled it to 1400 K in 9 ps and then to 100 K, and relaxed it. r²SCAN at 500 eV (PAW, Γ point, dipole correction) then relaxed it for up to 12 steps, towards 0.12 eV/Å. Atoms tagged 0 stayed where the potentials put them, and those tagged 2 moved as one body. The undoped stacks' and crystalline oxides' values were calculated beforehand in the DFT code, with the same PAW files. A threshold shift is the vacuum step of a blank, which is the same stack with a layer of HfO₂, less this stack's.", "check_against_measurements": "This method missed its check: for six elements, differences between mean shifts were 0.32 V off, where 0.25 was allowed and predicting no change gives 0.44. That supports a large change's direction, and not its size. The other quantities are unchecked. No measured shift was compared for Ag. Measured with Ti alone, in other stacks: about +0.25 V for 1 nm of its oxide (Maeng et al., Applied Physics Letters 96, 082905, 2010).", "limits": "There is no silicon channel, gate metal or fixed charge, and the layer was put at the interface by hand. The potentials have no explicit long-range electrostatics. PET-MAD's energies favour large dipoles more than r²SCAN's do, so it probably exaggerates differences between layers. The slab's free faces can set its gap. The melt's height is fixed by an assumed volume for each oxide, which the added thickness mostly repeats.", "note": "This is one small glass. Its step scatters from glass to glass by 0.6 to 1.2 V, depending on the layer, so only the mean of many is a prediction. A state's shares are as the DFT code divides it among the atoms, and another division would give other shares.", "zero_of_the_shifts": "The blank only adds HfO₂ to HfO₂, which should shift nothing, yet its vacuum step lies 0.26 ± 0.05 V from that of the stack with no layer, for an unknown cause. So the zero of these shifts is unsure by about that much, and those from the blank were mostly more negative than the measured ones.", "threshold_shift_of_all_cells_V": {"mean": -0.882, "standard_error": 0.079, "cells": 122, "mean_from_the_stack_with_no_layer": -0.603}, "r2SCAN": {"vacuum_step_hafnia_less_silica_eV": -0.856, "slab_gap_eV": 2.291, "highest_filled_state_shares": {"O": 0.44, "Si": 0.02, "Hf": 0.01, "Ag": 0.53, "Ti": 0.0}, "lowest_empty_state_shares": {"O": 0.42, "Si": 0.05, "Hf": 0.02, "Ag": 0.49, "Ti": 0.03}, "threshold_shift_V": -0.483, "largest_force_left_eV_per_angstrom": 0.097, "dopants": {"Ag": {"effective_coordination_number": 3.37, "oxygen_bond_angstrom": 2.302, "share_of_its_oxygens_on_Si": 0.41, "share_of_its_oxygens_on_Hf": 0.71}, "Ti": {"effective_coordination_number": 4.61, "oxygen_bond_angstrom": 1.9, "share_of_its_oxygens_on_Si": 0.2, "share_of_its_oxygens_on_Hf": 0.8}}, "Si_O_Si_bridges": 44, "oxygens_on_one_Si": 8, "O_O_bonds": 0}, "structure_from_the_learned_potentials": {"cell_angstrom": [10.5, 10.5, 29.0], "elements": "O Si O O O O Si O O O Si O O O Si O O Si O Si O Si O O O Si O Si Si O Si Si O O O O Si O O O O O Si O O O O O Si Si Si Si O O O O O O O O Si O O Si Si Si O O Si O Si O Hf O O O Hf Hf Hf O O O Hf Hf O O O Hf Hf O O Hf O O O O Hf O O Hf Hf Hf O O O O O O Hf O Hf O O O O O Hf O Hf Hf O Hf O Hf O O O O O O Hf O Hf O O O O O Hf Hf O O O O O O Ag Ag O Ti O Ag Ag Ti O Ag Ag O O", "tags": "101011110110010110111010100010111101110000100001001010100100000101101100222222211122122112121111122112221122211121212121212121212211221212111211111111111111111", "positions_angstrom": [[7.231, 5.446, 15.313], [9.276, 6.598, 9.115], [10.419, 0.334, 12.896], [2.996, 5.014, 5.398], [6.517, 5.242, 12.658], [4.942, 9.677, 12.682], [9.456, 5.126, 11.631], [9.104, 9.137, 15.222], [1.563, 6.036, 7.129], [6.884, 9.857, 10.795], [0.194, 0.61, 11.367], [9.256, 2.443, 7.683], [2.486, 1.594, 9.123], [7.621, 0.673, 14.248], [8.118, 1.306, 7.572], [9.371, 0.401, 10.431], [4.061, 5.86, 12.455], [5.619, 5.34, 8.669], [7.462, 1.688, 11.72], [2.842, 0.392, 10.145], [7.496, 3.197, 13.946], [3.418, 9.474, 7.652], [3.668, 0.974, 11.397], [8.483, 7.932, 8.597], [5.381, 1.736, 13.283], [4.455, 5.193, 6.101], [5.246, 6.572, 5.739], [1.819, 4.564, 6.466], [6.994, 1.801, 13.262], [4.248, 5.209, 7.759], [4.242, 0.652, 12.889], [0.274, 3.503, 10.553], [2.567, 7.167, 14.076], [9.147, 3.694, 10.85], [0.328, 7.123, 9.062], [5.842, 7.542, 11.45], [7.703, 9.55, 14.624], [0.596, 4.882, 11.428], [0.644, 3.569, 8.97], [4.739, 2.2, 7.815], [10.146, 8.079, 6.688], [4.772, 8.794, 7.076], [6.276, 8.98, 12.024], [6.522, 4.073, 8.15], [7.016, 1.912, 6.538], [3.622, 9.763, 9.255], [6.17, 6.789, 8.197], [7.365, 8.799, 13.198], [5.922, 2.996, 7.059], [5.887, 7.631, 6.824], [7.755, 0.695, 10.464], [8.675, 8.676, 7.171], [1.47, 10.185, 10.78], [8.685, 10.321, 7.22], [0.784, 2.133, 11.202], [0.257, 4.085, 6.362], [2.465, 3.141, 6.987], [8.987, 5.242, 13.177], [2.119, 8.528, 7.505], [7.323, 1.287, 8.986], [10.026, 3.853, 7.816], [3.101, 0.407, 6.919], [5.366, 3.873, 5.799], [5.474, 5.994, 11.696], [0.922, 7.451, 7.568], [7.526, 4.84, 13.85], [8.881, 6.316, 10.675], [9.201, 5.213, 8.216], [3.565, 5.851, 14.0], [5.402, 5.273, 10.253], [3.167, 1.871, 7.667], [7.318, 8.254, 6.334], [9.715, 2.39, 22.072], [8.36, 9.393, 23.533], [3.109, 5.889, 23.543], [8.36, 5.889, 23.534], [9.728, 5.888, 22.066], [7.058, 4.137, 23.172], [9.728, 9.391, 22.064], [8.948, 5.828, 19.832], [1.228, 8.527, 16.422], [4.454, 5.9, 20.002], [1.813, 7.639, 23.172], [7.065, 7.64, 23.164], [1.122, 0.941, 19.093], [8.301, 0.653, 21.582], [5.91, 2.392, 23.6], [0.307, 2.296, 17.758], [8.26, 7.738, 19.325], [3.052, 4.132, 21.591], [4.054, 2.44, 19.778], [1.805, 0.641, 23.18], [9.347, 3.732, 17.698], [1.96, 9.064, 19.019], [6.874, 2.216, 19.428], [9.639, 7.938, 17.944], [5.649, 9.714, 17.336], [0.658, 2.39, 23.602], [5.58, 4.137, 21.788], [5.268, 2.509, 18.019], [3.064, 4.451, 19.47], [4.476, 5.89, 22.07], [0.332, 4.137, 21.789], [5.92, 5.895, 23.592], [6.932, 6.938, 18.033], [9.46, 2.396, 19.9], [3.064, 7.642, 21.588], [5.579, 0.644, 21.788], [4.463, 2.391, 22.079], [0.928, 3.15, 15.915], [2.946, 0.413, 19.54], [1.936, 6.09, 19.42], [5.921, 9.388, 23.594], [4.286, 9.363, 20.0], [5.59, 7.641, 21.776], [6.572, 9.141, 15.719], [7.058, 0.642, 23.171], [6.642, 4.154, 17.86], [4.475, 9.391, 22.072], [0.334, 9.59, 17.924], [3.101, 2.392, 23.56], [3.307, 7.563, 19.482], [8.302, 4.131, 21.584], [8.192, 3.945, 19.315], [0.668, 5.893, 23.596], [1.41, 0.651, 16.626], [3.109, 9.393, 23.544], [4.078, 0.584, 17.914], [0.332, 0.644, 21.789], [3.05, 0.653, 21.593], [5.778, 5.796, 16.959], [9.382, 0.657, 17.758], [1.807, 4.137, 23.179], [8.352, 2.392, 23.551], [6.344, 1.074, 17.052], [0.342, 7.64, 21.779], [7.016, 9.523, 18.914], [8.315, 7.642, 21.578], [8.206, 0.644, 19.431], [2.934, 7.66, 16.066], [9.479, 9.481, 19.931], [0.668, 9.387, 23.595], [1.808, 3.504, 18.258], [4.318, 7.497, 17.657], [4.21, 4.466, 17.68], [3.908, 9.528, 16.009], [8.127, 2.349, 16.189], [0.662, 9.439, 14.438], [4.6, 6.288, 15.232], [3.102, 0.732, 15.958], [3.786, 2.428, 16.276], [8.843, 7.016, 15.929], [2.249, 8.536, 12.369], [2.507, 4.046, 16.214], [2.137, 5.813, 16.555], [0.174, 5.826, 17.798], [0.33, 1.932, 14.289], [3.104, 0.673, 14.029], [2.972, 4.421, 14.428]]}, "structure_after_r2SCAN": {"cell_angstrom": [10.5, 10.5, 29.0], "elements": "O Si O O O O Si O O O Si O O O Si O O Si O Si O Si O O O Si O Si Si O Si Si O O O O Si O O O O O Si O O O O O Si Si Si Si O O O O O O O O Si O O Si Si Si O O Si O Si O Hf O O O Hf Hf Hf O O O Hf Hf O O O Hf Hf O O Hf O O O O Hf O O Hf Hf Hf O O O O O O Hf O Hf O O O O O Hf O Hf Hf O Hf O Hf O O O O O O Hf O Hf O O O O O Hf Hf O O O O O O Ag Ag O Ti O Ag Ag Ti O Ag Ag O O", "tags": "101011110110010110111010100010111101110000100001001010100100000101101100222222211122122112121111122112221122211121212121212121212211221212111211111111111111111", "positions_angstrom": [[7.169, 5.394, 15.22], [9.276, 6.598, 9.115], [10.305, 0.23, 12.783], [2.996, 5.014, 5.398], [6.503, 5.233, 12.593], [4.976, 9.685, 12.622], [9.448, 5.109, 11.609], [9.048, 9.182, 15.206], [1.563, 6.036, 7.129], [6.896, 9.791, 10.72], [0.157, 0.566, 11.285], [9.256, 2.443, 7.683], [2.486, 1.594, 9.123], [7.521, 0.618, 14.165], [8.118, 1.306, 7.572], [9.364, 0.358, 10.316], [4.0, 5.763, 12.293], [5.619, 5.34, 8.669], [7.463, 1.63, 11.667], [2.828, 0.385, 10.123], [7.481, 3.163, 13.835], [3.418, 9.474, 7.652], [3.682, 0.979, 11.329], [8.483, 7.932, 8.597], [5.337, 1.757, 13.207], [4.455, 5.193, 6.101], [5.246, 6.572, 5.739], [1.819, 4.564, 6.466], [6.949, 1.769, 13.187], [4.248, 5.209, 7.759], [4.237, 0.635, 12.81], [0.256, 3.482, 10.548], [2.463, 7.038, 13.863], [9.126, 3.69, 10.814], [0.328, 7.123, 9.062], [5.785, 7.519, 11.398], [7.644, 9.504, 14.556], [0.585, 4.856, 11.42], [0.644, 3.569, 8.97], [4.739, 2.2, 7.815], [10.146, 8.079, 6.688], [4.772, 8.794, 7.076], [6.277, 8.942, 11.966], [6.522, 4.073, 8.15], [7.016, 1.912, 6.538], [3.622, 9.763, 9.255], [6.17, 6.789, 8.197], [7.386, 8.735, 13.117], [5.922, 2.996, 7.059], [5.887, 7.631, 6.824], [7.752, 0.638, 10.424], [8.675, 8.676, 7.171], [1.452, 10.171, 10.716], [8.685, 10.321, 7.22], [0.738, 2.096, 11.178], [0.257, 4.085, 6.362], [2.465, 3.141, 6.987], [8.973, 5.225, 13.15], [2.119, 8.528, 7.505], [7.323, 1.287, 8.986], [10.026, 3.853, 7.816], [3.101, 0.407, 6.919], [5.366, 3.873, 5.799], [5.448, 5.971, 11.65], [0.922, 7.451, 7.568], [7.499, 4.799, 13.772], [8.889, 6.32, 10.672], [9.201, 5.213, 8.216], [3.473, 5.732, 13.821], [5.414, 5.226, 10.228], [3.167, 1.871, 7.667], [7.318, 8.254, 6.334], [9.651, 2.318, 21.808], [8.296, 9.322, 23.268], [3.045, 5.818, 23.278], [8.295, 5.817, 23.27], [9.663, 5.816, 21.801], [6.994, 4.065, 22.907], [9.663, 9.319, 21.799], [8.908, 5.753, 19.602], [1.149, 8.424, 16.182], [4.385, 5.831, 19.734], [1.749, 7.567, 22.908], [7.0, 7.568, 22.899], [1.031, 0.839, 18.848], [8.237, 0.582, 21.318], [5.846, 2.32, 23.336], [0.224, 2.224, 17.545], [8.205, 7.658, 19.094], [2.987, 4.06, 21.327], [3.99, 2.358, 19.542], [1.741, 0.57, 22.915], [9.27, 3.673, 17.457], [1.884, 8.987, 18.75], [6.804, 2.155, 19.23], [9.586, 7.837, 17.729], [5.534, 9.596, 17.198], [0.593, 2.318, 23.337], [5.516, 4.065, 21.523], [5.207, 2.428, 17.82], [2.985, 4.381, 19.23], [4.411, 5.818, 21.805], [0.267, 4.065, 21.525], [5.855, 5.823, 23.328], [6.85, 6.874, 17.838], [9.4, 2.326, 19.637], [3.0, 7.57, 21.324], [5.515, 0.572, 21.523], [4.399, 2.319, 21.814], [0.854, 3.081, 15.715], [2.848, 0.322, 19.292], [1.855, 6.008, 19.179], [5.856, 9.316, 23.329], [4.221, 9.282, 19.722], [5.526, 7.569, 21.511], [6.477, 9.047, 15.583], [6.994, 0.571, 22.906], [6.545, 4.092, 17.682], [4.41, 9.32, 21.807], [0.229, 9.515, 17.674], [3.037, 2.321, 23.296], [3.205, 7.484, 19.234], [8.238, 4.059, 21.319], [8.126, 3.887, 19.074], [0.604, 5.821, 23.332], [1.309, 0.566, 16.384], [3.045, 9.321, 23.279], [3.981, 0.504, 17.679], [0.267, 0.572, 21.524], [2.986, 0.582, 21.328], [5.687, 5.734, 16.782], [9.292, 0.593, 17.519], [1.742, 4.065, 22.914], [8.288, 2.32, 23.287], [6.274, 0.956, 16.913], [0.278, 7.568, 21.515], [6.947, 9.434, 18.726], [8.251, 7.57, 21.314], [8.114, 0.571, 19.181], [2.859, 7.588, 15.82], [9.421, 9.423, 19.67], [0.603, 9.315, 23.33], [1.74, 3.402, 18.048], [4.242, 7.42, 17.419], [4.116, 4.377, 17.441], [3.819, 9.443, 15.799], [8.089, 2.216, 16.037], [0.59, 9.363, 14.269], [4.523, 6.195, 15.017], [3.023, 0.651, 15.786], [3.72, 2.342, 16.074], [8.806, 6.978, 15.656], [2.131, 8.429, 12.197], [2.452, 3.955, 16.022], [2.085, 5.726, 16.322], [0.084, 5.744, 17.461], [0.2, 1.821, 14.176], [3.042, 0.622, 13.875], [2.9, 4.292, 14.219]]}, "run_times": ["melt and quench of 2 cells with the learned potential PET-MAD, 64 runs (159 atoms): 2,038 to 5,096 s each on 4 vCPUs (AMD EPYC, Intel Xeon).", "r²SCAN relaxation, 122 runs (159 atoms): 91 to 1,051 s each on 16 vCPUs (AMD EPYC, Intel Xeon).", "HSE06 single point, 4 runs (159 atoms): 439 to 852 s each on 16 vCPUs (AMD EPYC, Intel Xeon)."]}